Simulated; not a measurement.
{"formula": "MgZrZn17", "space_group": "R3m", "property": "Bader charges", "method": {"name": "r²SCAN, with Bader's analysis of the density", "program": "our DFT code", "known_error": "In our tests on over 100 crystals, our DFT code's and VASP's mean charges of an element differed by 0.01 e in the median, and by about 0.3 e at most, in perchlorates, where our DFT code's match a calculation with all the electrons."}, "notes": ["Sites are numbered by element in the order of the structure's list, and are given only where an element's atoms differ by 0.05 e or more.", "A Bader charge is not an oxidation state: in a salt it's usually smaller, and in an alloy it also counts how the atoms share the space.", "Our own script averages the atoms' charges, and gives any maximum of the density on a bond between two like atoms of a non-metal or metalloid to those atoms.", "Electrons between the atoms, as in an electride, count as an atom's unless the density has a maximum there."], "values": {"mean_charges_e": {"Mg": 1.59, "Zr": 1.42, "Zn": -0.18}, "charges_of_unlike_sites_e": {"Zn1": -0.13, "Zn2": -0.01, "Zn3": -0.23, "Zn4": -0.13, "Zn5": -0.24, "Zn6": -0.18}, "mean_basin_volumes_Å3": {"Mg": 7.1, "Zr": 16.8, "Zn": 15.3}}, "structure": {"cell": {"a": 8.706, "c": 12.996}, "sites": [["Mg", "3a", 0, 0, 0.0074], ["Zr", "3a", 0, 0, 0.2984], ["Zn", "3a", 0, 0, 0.5309], ["Zn", "3a", 0, 0, 0.7329], ["Zn", "9b", 0.1659, 0.8341, 0.1203], ["Zn", "9b", 0.1661, 0.8339, 0.4616], ["Zn", "9b", 0.173, 0.827, 0.8116], ["Zn", "18c", 0.0041, 0.3092, 0.6311]], "relaxed_in": "r²SCAN", "starting_structure": "a calculated one from the Alexandria database"}, "ground_state": {"method": "r²SCAN", "program": "our DFT code", "energy_above_hull_meV_per_atom": 19, "magnetic_order": "none"}, "run_times": {"this_property": ["Our DFT code, r²SCAN single point with Bader charges (19 atoms, 400 k-points): 33 s on 16 vCPUs (AMD EPYC)."]}}